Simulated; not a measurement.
{"formula": "LaRhAl11", "space_group": "C2/m", "property": "electric field gradients and quadrupole couplings", "method": {"name": "r²SCAN", "program": "dft", "known_error": "In our tests on 74 crystals, 83 quadrupole couplings of various elements lay typically 10% from the measured ones, and within 25% four times in five, though small ones can be far off."}, "notes": ["The gradients are for atoms at rest. Vzz is the tensor's principal value of largest size. A coupling is the size of eQVzz/h, for the isotope's tabulated quadrupole moment Q (Stone, IAEA, INDC(NDS)-0833, 2021). A site's number counts its element's sites in the structure's order."], "caution": "Some of these results are doubtful; see the notes after them.", "structure": {"cell": {"a": 5.178, "b": 12.679, "c": 7.238, "beta": 110.25}, "sites": [["La", "2a", 0, 0, 0], ["Rh", "2d", 0, 0.5, 0.5], ["Al", "2c", 0, 0, 0.5], ["Al", "4e", 0.25, 0.25, 0], ["Al", "8j", 0.1114, 0.3892, 0.2329], ["Al", "8j", 0.1833, 0.1754, 0.3595]], "relaxed_in": "r²SCAN", "starting_structure": "a calculated one from the Alexandria database"}, "values": {"sites": {"La": {"Vzz_1e21_V_per_m2": -2.37, "asymmetry": 0.18, "isotope": "139La", "quadrupole_coupling_size_MHz": 11.8, "highest_NQR_line_MHz": 2.52}, "Rh": {"Vzz_1e21_V_per_m2": 0.96, "asymmetry": 0.04}, "Al1": {"Vzz_1e21_V_per_m2": -1.89, "asymmetry": 0.49, "Vzz_axis": "towards a neighbouring Rh", "isotope": "27Al", "quadrupole_coupling_size_MHz": 6.7, "highest_NQR_line_MHz": 1.93}, "Al2": {"Vzz_1e21_V_per_m2": 1.26, "asymmetry": 0.28, "Vzz_axis": "at 88° to its shortest bond (to Al)", "isotope": "27Al", "quadrupole_coupling_size_MHz": 4.47, "highest_NQR_line_MHz": 1.32}, "Al3": {"Vzz_1e21_V_per_m2": 1.83, "asymmetry": 0.5, "Vzz_axis": "at 83° to its shortest bond (to Rh)", "isotope": "27Al", "quadrupole_coupling_size_MHz": 6.49, "highest_NQR_line_MHz": 1.86}, "Al4": {"Vzz_1e21_V_per_m2": -1.36, "asymmetry": 0.8, "Vzz_axis": "at 37° to its shortest bond (to Al)", "isotope": "27Al", "quadrupole_coupling_size_MHz": 4.82, "highest_NQR_line_MHz": 1.32}}}, "ground_state": {"method": "r²SCAN", "program": "dft", "energy_above_hull_meV_per_atom": 35, "magnetic_order": "none"}, "notes_on_the_results": {"notes": ["By Löwdin's projections, Al1's p orbital along the axis of Vzz holds 0.79 electrons, and the two across it 0.72 each on average; Al3's p orbital along the axis of Vzz holds 0.67 electrons, and the two across it 0.74 each on average; Al4's p orbital along the axis of Vzz holds 0.73 electrons, and the two across it 0.65 each on average. These counts move charge from anions to cations, so they compare only between sites with like neighbours, and to about 0.03 electron. In our tests an imbalance of under 0.2 electron followed the gradient poorly.", "At La and Rh, a coarser mesh of k-points may change the gradient by up to a quarter, or by 0.04 × 10²¹ V/m² where it is small."]}, "run_times": {"this_property": ["r²SCAN single point with electric field gradients, 2 runs (13 atoms): 11 s (384 k-points) and 18 s (900 k-points) on 16 vCPUs (AMD EPYC).", "r²SCAN single point (13 atoms, 450 k-points): 10 s on 16 vCPUs (AMD EPYC).", "Together these used 10 vCPU-minutes."]}}